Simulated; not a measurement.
{"step": "Si3H8* → SiH3SiHSiH3* + H*", "covered_by": "CH3*, 14 in the cell, or 10.3 a nm²", "face": "C54-TiSi₂(111)", "about": "Part of a network of reactions for the thermal atomic layer deposition of TiSi2 on itself. The slab was cut from the crystal at rev-vdW-DF2's lattice (a = 4.805, b = 8.267, c = 8.541 Å), and is 6.9 Å thick, with its lowest 42% of atoms held and Si outermost. In rev-vdW-DF2 it had the lowest surface energy of 26 endings of 9 low-index faces that aren't polar, each in its smallest cell, at chemical potentials midway between those of the film's equilibria with its two neighbouring solids. In rev-vdW-DF2's tests of this slab with Cl, CO and an adatom, a finer k-mesh than the energies' moved an energy of adsorption by up to 0.01 eV (1.1%), a wider cell (where the site was the same) by 0.006 eV (0.5%), and more held layers by 0.04 eV (3.5%), where the percentages are of those energies' mean size. The film is taken to be this form of the crystal, though it may grow in another, or be amorphous.", "method": "Plane-wave PAW DFT in our DFT code. rev-vdW-DF2 made the structures and vibrations, from starts that learned potentials proposed, and r²SCAN+rVV10, optB88-vdW and RPBE are single points on those structures. optB88-vdW is close kin to rev-vdW-DF2, so their agreement shows little. RPBE has no dispersion, so it binds large fragments too weakly, to the slab and to each other. A star marks what is adsorbed. Energies are electronic, with no zero-point energy unless they say so. PET-MAD ran with D3 dispersion. The slab is Ti24Si48, with its lowest 30 atoms held, in a cell of 1.36 nm² by 27.5 Å, with a dipole correction. Its k-mesh is 2×2 shifted for structures and 3×3 for energies, which are extrapolated from a Gaussian smearing of 0.2 eV. Each energy had a search for lower electronic states. rev-vdW-DF2's also tested for a magnet, and the other methods have spin only where it found one. In a bond or a structure the slab's atoms are marked (s) and the layer's (l), and z is from the slab's highest atom under the layer alone. Atoms count as bonded within 1.22 times the sum of their covalent radii plus 0.1 Å, and hollows of different stacking aren't told apart. Wavenumbers are with the slab held still, so by the reduced mass the stretch of a bond to one of its atoms is too low, by up to about half where that atom is much the lighter. The layer is held still too, so the stretch of a heavy atom's bond to one of its light atoms can be several times too low. The layer's copies are spectators, and whatever the equation names is added to them. Every structure has that same count, which stay whole on the slab but are arranged anew, and its energy is taken against the layer alone, as its own search arranged it, which needn't be the lowest way. What is added can squeeze the spectators into the rest of a small cell, which can cost more than on a wide face at this coverage. Only a metal atom that is added, bare or in a complex, may bond to spectators, and not if one of its ligands is their like. Any other bond to one counts as another species, and so as another step. Whether such a layer would form, or last at a process's temperature, isn't tested here. Each reactant and product is at its lowest found, in a cell of its own with the whole layer. But Si3H8* was sought by landing the free molecule, so a lower form may lie behind a barrier. A path may pass through such a form, and the values still count from the given one.", "the_layer_alone_in_rev-vdW-DF2": {"copies_by_their_bonds": {"C to 1 Si": 9, "C to 1 Si and 1 Ti; H to 1 Ti": 3, "C to 1 Si and 1 Ti": 1, "C to 1 Si and 2 Ti; H to 1 Ti (×2)": 1}, "it_rebuilds_the_face": "It moves atoms of the slab by up to about 1.6 Å."}, "search": "The learned potential PET-MAD began 18 scans and 40 guesses with the bonds half made, tried tops in 64 further arrangements of the spectators, and refined the lowest. A further search put DFT's top on the clean face among the spectators. DFT tried only the lowest few paths, and a lower one may exist. Moves between sites, of the spectators too, are taken to be faster than the step.", "known_errors": ["Against 15 barriers of small molecules on Ru, Rh, Ir and NiAl, derived from measurements (three are those of functionals that match molecular beams, one of them RPBE), the mean absolute error was 0.41 eV (46% of the mean size) in rev-vdW-DF2, 0.50 (55%) in r²SCAN+rVV10, 0.35 (39%) in optB88-vdW and 0.16 (18%) in RPBE. On average rev-vdW-DF2 put the 7 from the gas 0.56 eV (77%) too low, the 5 splittings on the surface 0.29 eV (31%) too low and the 3 recombinations 0.28 eV (22%) too high. In rev-vdW-DF2, 29 differences between them of over 0.2 eV (0.87 on average) were 58% off, and 86% had the right sign. So rev-vdW-DF2 missed our pass mark (0.2 eV and 25%, with differences under 50% off and 85% right in sign). RPBE met it. Trends between faces are barely tested. No measured case had a halogen, a precursor or a large ligand, or was on Mo or a silicide.", "That check is of clean faces. Among spectators only two values were checked, water's binding among O on Ru and CO's barrier to burning among O on Rh (with 0.44 of a layer, against the measured 0.5), and the mean absolute error was 0.18 eV (20% of the mean size) in rev-vdW-DF2, 0.33 (37%) in r²SCAN+rVV10, 0.18 (21%) in optB88-vdW and 0.27 (30%) in RPBE. These are too few for a pass.", "A lower arrangement may exist. A fragment that is no step's reactant has seldom had such a start.", "Of 161 random states and tops on covered faces, a search twice as long from another seed found one lower by over 0.1 eV for 29 (18%), by 1.12 eV at most, and only a higher one for 25. It found one for 1 of the 2 that had none.", "In 14 random cases with no spin in the narrower cells, VASP's r²SCAN+rVV10 gave the saddles' heights over their two ends within 0.008 eV of this program's on average (1.0% of their mean size), and 0.04 eV at worst."], "outcome": "The top is a saddle that was converged on DFT's forces, with a negative curvature along its mode. DFT relaxations from its two sides gave the structures before and after it. Those could stop at 0.05 eV/Å, so either may be a shelf and no true minimum.", "top_above_the_reactants_eV": {"covered": {"rev-vdW-DF2": 1.65, "r²SCAN+rVV10": 1.68, "optB88-vdW": 1.78, "RPBE": 2.16, "range": "0.51 eV, 28% of their mean size (0.13 eV without RPBE)"}, "clean": {"rev-vdW-DF2": 0.07, "r²SCAN+rVV10": 0.06, "optB88-vdW": 0.0, "RPBE": -0.18}}, "top_above_the_free_molecule_eV": {"covered": {"r²SCAN+rVV10": 1.25, "optB88-vdW": 1.16, "RPBE": 2.41, "signs": "agree"}, "clean": {"rev-vdW-DF2": -0.74, "r²SCAN+rVV10": -0.76, "optB88-vdW": -0.71, "RPBE": 0.25}}, "top_above_the_products_eV": {"covered": {"r²SCAN+rVV10": 0.81, "optB88-vdW": 0.85, "RPBE": 0.97}, "clean": {"rev-vdW-DF2": 0.42, "r²SCAN+rVV10": 0.4, "optB88-vdW": 0.43, "RPBE": 0.32}}, "reaction_energy_eV": {"covered": {"optB88-vdW": 0.93, "RPBE": 1.19, "signs": "agree"}, "clean": {"rev-vdW-DF2": -0.36, "r²SCAN+rVV10": -0.34, "optB88-vdW": -0.44, "RPBE": -0.49}}, "rates": {"about": "By transition-state theory, at kT/h over the highest in free energy of the top and the two sides, with no tunnelling, diffusion or count of equivalent paths. Where two fragments meet, a constant is per site, and is to be multiplied by both coverages. The adsorbate's atoms vibrate harmonically on a rigid slab, with imaginary modes and those under 50 cm⁻¹ raised to that, which understates the entropy of what is loosely bound. They leave out the layer's own vibrations and the entropy of its arrangements.", "°C": [200, 300, 400], "forward": {"rev-vdW-DF2_zero_point_change_to_the_top_eV": -0.07, "rev-vdW-DF2_prefactor_over_the_top_at_300_°C_per_s": "5.8e+11", "log10_rate_constant_per_s": {"rev-vdW-DF2": [-5.1, -2.2, -0.1], "r²SCAN+rVV10": [-5.5, -2.5, -0.3], "optB88-vdW": [-6.5, -3.3, -1.1], "RPBE": [-10.5, -6.6, -3.9], "range": [5.4, 4.4, 3.8], "range_without_RPBE": [1.4, 1.1, 1.0]}}, "backward": {"rev-vdW-DF2_zero_point_change_to_the_top_eV": -0.04, "rev-vdW-DF2_prefactor_over_the_top_at_300_°C_per_s": "1.7e+12", "log10_rate_constant_per_s": {"rev-vdW-DF2": [4.3, 5.7, 6.7], "r²SCAN+rVV10": [4.0, 5.4, 6.5], "optB88-vdW": [3.6, 5.1, 6.2], "RPBE": [2.3, 4.1, 5.3], "range": [2.0, 1.6, 1.4], "range_without_RPBE": [0.7, 0.6, 0.5]}}, "from_the_gas": {"about": "Of an ideal gas that is trapped at every collision, and then either leaves or takes this step, on 15 sites a nm². It assumes a free way to where the path begins, which may be a ready hole in the layer, so the real chance may be orders of magnitude lower.", "collisions_per_site_and_s_at_10_Pa": [8400.0, 7600.0, 7000.0], "log10_chance_per_collision_if_the_way_in_is_free": {"rev-vdW-DF2": [-17.2, -14.9, -13.3], "r²SCAN+rVV10": [-17.8, -15.4, -13.7], "optB88-vdW": [-16.9, -14.6, -13.0], "RPBE": [-30.2, -25.6, -22.4], "range": [13.3, 11.0, 9.4], "range_without_RPBE": [0.9, 0.8, 0.7]}}}, "in_rev-vdW-DF2": {"apart": {"Si3H8*": "it lies clear of the slab", "H*": "H to 1 Si and 1 Ti", "SiH3SiHSiH3*": "it lies clear of the slab"}, "along_the_path": {"before": {"eV_against_the_top_on_the_structures_mesh": -1.65, "parting_Si5–H7_Å": 1.5, "bonded": "it lies clear of the slab"}, "top": {"eV_against_the_top_on_the_structures_mesh": 0.0, "parting_Si5–H7_Å": 2.38, "bonded": "H to 1 Si"}, "after": {"eV_against_the_top_on_the_structures_mesh": -0.7, "parting_Si5–H7_Å": 4.06, "bonded": "H to 1 Si and 1 Ti"}}, "at_the_top": {"bonds_to_the_slab_Å": {"H7–Si(s)": [1.62]}, "own_bonds_Å": {"Si1–H2": 1.5, "Si1–H3": 1.5, "Si1–H4": 1.5, "Si1–Si5": 2.36, "Si5–H6": 1.51, "Si5–Si8": 2.35, "Si8–H9": 1.5, "Si8–H10": 1.5, "Si8–H11": 1.5}, "bader_charge_e": -0.77, "bader_charges_e": {"Si1": 1.8, "Si5": 0.67, "Si8": 1.84}, "work_function_eV": {"the_layer_alone": 3.66, "with_it": 4.4}, "wavenumbers_cm-1": "523i 53 70 72 89 96 123 137 153 182 369 422 430 467 473 525 623 710 841 866 909 914 918 920 925 1504 2042 2093 2109 2115 2119 2122 2129", "to_the_nearest_spectators_Å": ["H3–H(l) 2.20", "H7–H(l) 2.21", "Si5–H(l) 2.41"], "structure_Å": "Si1 0.00 0.00 4.32; H2 -0.17 -0.24 5.79; H3 -1.38 0.18 3.76; H4 0.69 1.32 4.17; Si5 1.27 -1.66 3.23; H6 2.61 -1.26 3.78; H7 1.74 -2.23 0.97; Si8 0.83 -3.65 4.41; H9 -0.64 -3.96 4.44; H10 1.50 -4.84 3.77; H11 1.30 -3.60 5.83; Si(s) 3.27 -2.13 0.47; H(l) -2.02 0.23 1.66; H(l) 1.57 -4.35 0.37; H(l) 0.87 -0.49 1.17"}}, "notes": ["Si3H8* is bound differently on the clean face (Si to 1 Si and 1 Ti; H to 1 Si and 1 Ti; H to 1 Ti), so the two faces' values are of unlike states.", "SiH3SiHSiH3* is bound differently on the clean face (Si to 1 Si and 1 Ti), so the two faces' values are of unlike states.", "On the clean face, the Si–H distance is already 1.94 Å in the minimum before the saddle, which is past what counts as a bond.", "The two faces' tops are bound in unlike ways, so their difference includes a change of path.", "Where a top lies below the reactants or the products, the barrier is only the rise to the higher of those.", "In RPBE the reactant lies above the free molecule at this structure, so barriers and rates from that state mean little there."], "doubts": ["Some of these results are doubtful; see the notes after them."], "notes_on_the_results": {"doubts": ["Si3H8*, with the layer, moves an atom of the slab by about 1.64 Å, so it doesn't simply lie on the face as that was cut.", "On PET-MAD 38 of 112 starts of Si3H8* broke up, so it may split where it reaches the slab, as most of those starts put it in a ready hole in the layer. Its state is only the lowest that stayed whole.", "In rev-vdW-DF2 2 of 5 starts of Si3H8* on the clean face didn't stay as they were. The lowest of those became SiH3SiHSiH3* + H*, 0.03 eV above the given state, which may be short-lived.", "On PET-MAD 20 of 112 starts of Si3H8* on the clean face broke up, so it may split as it lands. Its state is only the lowest that stayed whole.", "H*, with the layer, moves an atom of the slab by about 1.65 Å, so it doesn't simply lie on the face as that was cut.", "SiH3SiHSiH3*, with the layer, moves an atom of the slab by about 1.64 Å, so it doesn't simply lie on the face as that was cut.", "The top, with the layer, moves an atom of the slab by about 1.69 Å, so it doesn't simply lie on the face as that was cut.", "Past the top one product has yet to bond to the surface. DFT didn't follow the rest of the way, so the barrier may be too low."]}, "run_times": ["a search for a fragment's layers with the learned potential PET-MAD (168 atoms): 6,295 s on 16 vCPUs (AMD EPYC).", "anneals by molecular dynamics, and relaxations with a learned potential, and not DFT (128 atoms): 128 s on one shared H100.", "relaxations with a learned potential, and not DFT (128 atoms): 2 s on one shared H100.", "rev-vdW-DF2 relaxation of a slab in our DFT code, 5 runs (128 atoms): 101 to 452 s each on 16 vCPUs (AMD EPYC, Intel Xeon).", "rev-vdW-DF2 single point on a slab in our DFT code, with a search for lower electronic states, 6 runs (128 to 139 atoms): 39 to 579 s each on 16 vCPUs (AMD EPYC, Intel Xeon).", "a search for a fragment's poses with the learned potential PET-MAD (83 atoms): 1,193 s on 16 vCPUs (AMD EPYC).", "a search for a step's saddles with the learned potential PET-MAD, 3 runs (83 to 139 atoms): 1,326 to 2,664 s each on 16 vCPUs (AMD EPYC, Intel Xeon).", "a search for a fragment's poses among spectators with the learned potential PET-MAD (139 atoms): 1,137 s on 16 vCPUs (Intel Xeon).", "rev-vdW-DF2 search for a saddle and its ends in our DFT code, with the learned potential PET-MAD choosing the steps, 3 runs (139 atoms): 437 to 1,911 s each on 16 vCPUs (Intel Xeon).", "r²SCAN+rVV10 single point on a slab in our DFT code, with a search for lower electronic states, 3 runs (128 to 139 atoms): 156 to 388 s each on 16 vCPUs (AMD EPYC, Intel Xeon).", "optB88-vdW single point on a slab in our DFT code, with a search for lower electronic states, 3 runs (128 to 139 atoms): 46 to 57 s each on 16 vCPUs (AMD EPYC).", "RPBE single point on a slab in our DFT code, with a search for lower electronic states, 3 runs (128 to 139 atoms): 36 to 53 s each on 16 vCPUs (AMD EPYC).", "rev-vdW-DF2 force constants of an adsorbate by finite differences in our DFT code, 2 runs (139 atoms): 299 to 370 s each on 16 vCPUs (AMD EPYC)."]}